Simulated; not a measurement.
{"formula": "Y2GaAl2", "space_group": "C2/m", "property": "Bader charges", "method": {"name": "r²SCAN, with Bader's analysis of the density", "program": "our DFT code", "known_error": "In our tests on over 100 crystals, our DFT code's and VASP's mean charges of an element differed by 0.01 e in the median, and by about 0.3 e at most, in perchlorates, where our DFT code's match a calculation with all the electrons."}, "notes": ["Sites are numbered by element in the order of the structure's list, and are given only where an element's atoms differ by 0.05 e or more.", "A Bader charge is not an oxidation state: in a salt it's usually smaller, and in an alloy it also counts how the atoms share the space.", "Our own script averages the atoms' charges, and gives any maximum of the density on a bond between two like atoms of a non-metal or metalloid to those atoms.", "Electrons between the atoms, as in an electride, count as an atom's unless the density has a maximum there."], "caution": "The crystal's structure or ground state is in some doubt; see the notes after the results.", "structure": {"cell": {"a": 10.758, "b": 4.388, "c": 10.592, "beta": 116.98}, "sites": [["Y", "4i", 0.005, 0, 0.3266], ["Y", "4i", 0.184, 0, 0.1026], ["Ga", "4i", 0.2819, 0, 0.6634], ["Al", "4i", 0.3564, 0, 0.4383], ["Al", "4i", 0.4772, 0, 0.1134]], "relaxed_in": "r²SCAN", "starting_structure": "a calculated one from the Alexandria database"}, "values": {"mean_charges_e": {"Y": 1.47, "Ga": -1.9, "Al": -0.52}, "charges_of_unlike_sites_e": {"Y1": 1.49, "Y2": 1.44, "Al1": 0.11, "Al2": -1.15}, "mean_basin_volumes_Å3": {"Y": 17.9, "Ga": 28.9, "Al": 23.4}}, "ground_state": {"method": "r²SCAN", "program": "our DFT code", "energy_above_hull_meV_per_atom": 73, "magnetic_order": "ferromagnetic", "kind_of_order_is_decided_in_this_method": false}, "notes_on_the_results": {"notes": ["The remaining notes are on the crystal's structure and ground state.", "The magnetic order is undecided, since the lowest states are too close to rank with confidence. DFT often gives a metal weak moments that the real one lacks, so this one's may not be real."]}, "run_times": {"this_property": ["Our DFT code, r²SCAN single point with Bader charges (10 atoms, 512 k-points, spin-polarised): 44 s on 16 vCPUs (AMD EPYC)."]}}